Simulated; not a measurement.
{"formula": "AgVO3", "space_group": "Cm", "property": "point defect", "of": {"defect": "interstitial O"}, "method": {"name": "HSE06 supercell at one k-point, with the atoms held where r²SCAN left them after a search in PBEsol, and corrected for its size", "program": "VASP 6.6.1, with our DFT code for the band gap and the permittivities, and pydefect 0.10.1 for the correction", "known_error": "This sort of defect wasn't checked systematically, but donors' levels deeper than 0.1 eV were 0.3 eV from measured ones on average, and anion vacancies' 0.5 eV."}, "notes": ["Charges from +2 to −2 were calculated, in a supercell of 80 atoms whose images lie 10.5 Å apart. There, at one mean-value k-point, away from Γ, VASP relaxed 18 defect structures with PBEsol, and then, with r²SCAN, the best at each charge that the defect held. A relaxation stops, often at its first step in the second functional, once it is predicted to gain under 4 meV more in the first or 8 meV in the second, and that gain is counted. One that runs out of steps may have up to 50 meV left. The size correction (after Kumagai and Oba) uses a static permittivity of 11 to 22 by axis.", "Each charge's spin was chosen at a k-point that splits degenerate levels, and in PBEsol unless another came close there, so a higher one may be the true one. Only its likeliest places were calculated, so a lower one may have been missed. Only the nearest neighbours are listed, so longer bonds may be left out.", "In such a compound of V, HSE06's gap may be too wide as well as too narrow, and the levels' depths err with it.", "The remaining notes are on the crystal's structure and ground state.", "r²SCAN puts Cu's and Ag's filled d levels too high, so such a compound's gap is typically 0.8 to 1.5 eV too narrow, and can close."], "caution": "Some of these results are doubtful; see the notes after them.", "values": {"host_band_gap_eV": 2.85, "stable_charges": [1, 0, -2], "transition_levels": [{"charges": "+1/0", "above_valence_band_eV": 0.51, "below_conduction_band_eV": 2.34}, {"charges": "0/-2", "above_valence_band_eV": 1.98, "below_conduction_band_eV": 0.87}]}, "structure": {"cell": {"a": 18.106, "b": 3.553, "c": 8.012, "beta": 104.64}, "sites": [["Ag", "2a", 0, 0, 0], ["Ag", "2a", 0.0988, 0, 0.7311], ["Ag", "2a", 0.2973, 0, 0.9079], ["Ag", "2a", 0.5508, 0, 0.3697], ["V", "2a", 0.2294, 0, 0.4303], ["V", "2a", 0.4205, 0, 0.6383], ["V", "2a", 0.6772, 0, 0.0944], ["V", "2a", 0.8719, 0, 0.3021], ["O", "2a", 0.1428, 0, 0.4645], ["O", "2a", 0.2005, 0, 0.1529], ["O", "2a", 0.2894, 0, 0.6247], ["O", "2a", 0.3601, 0, 0.3651], ["O", "2a", 0.4279, 0, 0.8517], ["O", "2a", 0.5129, 0, 0.6302], ["O", "2a", 0.5852, 0, 0.104], ["O", "2a", 0.6712, 0, 0.8814], ["O", "2a", 0.7389, 0, 0.3607], ["O", "2a", 0.8126, 0, 0.1024], ["O", "2a", 0.8989, 0, 0.575], ["O", "2a", 0.9587, 0, 0.27]], "relaxed_in": "r²SCAN", "starting_structure": "a calculated one from the Materials Project"}, "ground_state": {"method": "r²SCAN", "program": "our DFT code", "energy_above_hull_meV_per_atom": 0, "magnetic_order": "none"}, "notes_on_the_results": {"notes": ["VASP then ran HSE06 on five of the defect's structures and on the perfect cell, with the atoms held. Those are the states that were stable in r²SCAN or might become so, and the hybrid hasn't tested any other charge. The valence-band top is the perfect cell's highest level, moved by r²SCAN's step from its k-point to the true top, and the gap of 2.9 eV is HSE06's by our DFT code.", "As the Fermi level rises through the gap, the defect's charge goes from +1 to 0, then −2. (+1/0) lies 0.51 eV above the valence-band top and 2.34 eV below the conduction-band bottom. (0/−2) lies 1.98 eV above the valence-band top and 0.87 eV below the conduction-band bottom. It takes more than one electron at once (negative U), and there the charge −1 lies 1.10 eV higher.", "Counting from the valence-band top, the study from r²SCAN's energies, in the same gap, has (+1/0) at 0.90 eV; (0/−2) at 1.82 eV.", "At a charge of −2, it has 2 V at 1.90 Å, 1 Ag at 2.20 Å and 1 O at 2.27 Å. At a charge of 0, it has 1 O at 1.47 Å, and one O atom has moved 0.8 Å away from it. At a charge of +1, with one unpaired electron and 49% of the atoms' spin on one Ag and one O, it has 1 O at 1.43 Å, and one Ag atom has moved 1.3 Å off its site.", "At a charge of +1, HSE06 leaves a force of 1.7 eV/Å, net of any in the perfect cell, on an atom, so that state might gain up to some tenths of an eV by relaxing."]}, "run_times": {"this_property": ["Our DFT code, r²SCAN single point (20 atoms, 60 k-points): 25 s on 4 vCPUs (AMD EPYC).", "Our DFT code, HSE06 single point with band energies (20 atoms, 60 k-points, bands at 4 k-points): 3.6 min on 16 vCPUs (AMD EPYC).", "Our DFT code, r²SCAN single point with band energies (20 atoms, 96 k-points, bands at 4 k-points): 27 s on 4 vCPUs (AMD EPYC).", "Our DFT code, r²SCAN DFPT Γ-point phonons, permittivity and Born charges with their ground state (20 atoms, 80 k-points, further k-points of its own for the field's response): 7 s on one H100 GPU.", "pydefect, finite-size charge corrections, 29 runs: 2 to 5 s each on 4 vCPUs, summing to 75 s.", "Its runs, timed or not, include those on the perfect crystal, and the semilocal search for the defect's structures."]}}